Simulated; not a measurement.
{"formula": "LiHoPtSn", "space_group": "F-43m", "property": "orbital make-up of the electronic states", "method": {"name": "r²SCAN, with Löwdin's projections of the states", "program": "our DFT code", "known_error": "In our tests on 61 crystals, our DFT code and VASP agreed within 0.05 eV on a centre and 1 point on a share nine times in ten, but another choice of orbitals often changes a share by 10 to 60% of itself, and typically moves a centre by 0.1 eV, or by 0.3 for an early metal's d and 0.7 for a metal's p."}, "notes": ["Our DFT code projects the states on free atoms' orbitals, made orthogonal by Löwdin's method, and our own script averages over energy, so counts and shares are approximate.", "A shell's centre is the mean energy of the middle 80% of its filled states, over all its element's atoms, and its marks are the means around their 10% and 90% points. Its count includes its share of the bonds, so a formally empty shell has one too.", "Energies are from the valence-band top, and states are counted down to −12 eV, or −17 for Ho 5d, Sn 5s and Sn 5p. A shell may have gaps between its marks, so its centre is a mean and needn't be a level. Weight in a distant band can pull a mark far out, and the centre too.", "The shares of the highest filled and the lowest empty state are means over any states that are degenerate with them. Those within 0.3 eV can differ, since a flatter band nearby can outweigh that state.", "The rest of the states lies in shells that aren't named, such as most elements' outer s, or in no orbital, as between the atoms. Most metals' empty p shells aren't projected on, so their neighbours' counts and shares take in part of that weight.", "The d shell of Ho is wide enough to take in part of the neighbours' states, so its weight in the filled states can be too high.", "These states are calculated without spin–orbit coupling, which would split Pt 5d and Sn 5p.", "The remaining notes are on the crystal's structure and ground state.", "Ho is calculated as trivalent, with its 4f electrons held in the core, so their moment and levels are left out. Its PAW file is pslibrary's, regenerated with an added f projector that was set by agreement with VASP.", "In an intermetallic compound, boride, carbide or silicide of a transition metal, the gap in r²SCAN can be too wide as well as too narrow.", "The ground state's values with spin–orbit coupling are our DFT code's without it, plus the changes that VASP finds in r²SCAN, since our DFT code can't add it with our PAW files that hold 4f electrons in the core."], "values": {"filled_shells": {"Ho 5d": {"electrons_per_atom": 2.4, "centre_eV": -2.56, "lower_mark_eV": -6.3, "upper_mark_eV": -0.5}, "Pt 5d": {"electrons_per_atom": 9.0, "centre_eV": -3.6, "lower_mark_eV": -4.6, "upper_mark_eV": -2.2}, "Sn 5s": {"electrons_per_atom": 1.3, "centre_eV": -8.06, "lower_mark_eV": -9.1, "upper_mark_eV": -3.5}, "Sn 5p": {"electrons_per_atom": 3.2, "centre_eV": -2.94, "lower_mark_eV": -5.3, "upper_mark_eV": -0.8}}, "shares_within_0.3_eV_of_the_valence_band_top_percent": {"Ho 5d": 69, "Sn 5p": 16, "Pt 5d": 5, "Sn 5s": 1, "the rest": 9}, "shares_within_0.3_eV_of_the_conduction_band_bottom_percent": {"Ho 5d": 41, "Pt 5d": 27, "Sn 5p": 18, "Sn 5s": 1, "the rest": 13}, "shares_of_the_highest_filled_state_percent": {"Ho 5d": 77, "Sn 5p": 13, "Pt 5d": 1, "the rest": 9}, "shares_of_the_lowest_empty_state_percent": {"Ho 5d": 40, "Pt 5d": 30, "Sn 5p": 15, "the rest": 14}}, "structure": {"cell": {"a": 6.665}, "sites": [["Li", "4a", 0, 0, 0], ["Ho", "4c", 0.25, 0.25, 0.25], ["Pt", "4b", 0.5, 0.5, 0.5], ["Sn", "4d", 0.75, 0.75, 0.75]], "relaxed_in": "r²SCAN", "starting_structure": "a calculated one from the Open Quantum Materials Database"}, "ground_state": {"method": "r²SCAN", "program": "our DFT code", "energy_above_hull_meV_per_atom": 0, "magnetic_order_without_4f_moments": "none"}, "run_times": {"this_property": ["Our DFT code, r²SCAN single point with density of states (4 atoms, 8×8×8 k-mesh, 15×15×15 k-mesh for the density of states): 20 s on 4 vCPUs (Intel Xeon)."]}}